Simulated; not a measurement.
{"film": "amorphous In–Ga–Zn oxide (In:Ga:Zn = 2:3:1)", "defect": "one added H", "method": "Plane-wave PAW DFT in VASP 6.6.1, with the potentials In_d, Ga_d_GW, Zn, O and H, at 450 eV, in a periodic amorphous cell of about 72 metal atoms, made self-consistent at the one k-point (¼, ¼, ¼). Each run begins with a rough one in PBEsol, which in a charged cell gives a BRMIX warning, as it starts from neutral atoms. Every run is a single point at a structure that r²SCAN relaxed in our DFT code, in a cell that a learned potential had quenched. A defect's structure is a minimum from a search about one site. It needn't be the lowest there, nor its charge the stable one. The cell has one defect for about 100 O, and a uniform background cancels any charge. Its O are matched to the perfect film's by the least movement, which also names any vacant site, and a distance from the defect is from the nearest of that site and its H. r²SCAN and LAK are meta-GGAs, and HSE06 is a screened hybrid. A shift is a core electron's binding energy, as XPS sees it, less its element's mean in the perfect cell. An initial-state shift has no hole, and is that of the depth of r²SCAN's 1s level, for the metals too. A shift with the hole comes from the cost in total energy of taking an electron from one atom's O 1s, In 3d, Ga 2p or Zn 2p shell and out of the cell, while the valence electrons relax, without spin, and the atoms and the other core electrons are held. That cost less the 1s level's depth is set against its mean over eight O, or two atoms of that metal, drawn at random from the perfect cell, and the difference is added to the initial-state shift. A defect's cell is aligned with the perfect one on the levels of the half of the atoms that lie furthest from the defect. The atoms described are any hydroxyl's O, the nearest metal to any H on metal and, where electrons are trapped, the nearby metal or pair of metals whose spheres gain most s electrons in r²SCAN. Beside an H, those must also match the metals that hold the electrons in our DFT code. If that leaves no O or no metal, the most changed one is added, which is that within 4 Å whose 1s level the defect moves most, up or down. In, Ga and Zn count as bonded to O within 2.65, 2.35 and 2.5 Å, and to H within 2.45, 2.2 and 2.25, and H to O within 1.3.", "film's_making": "The film is modelled by 8 cubic, periodic and stoichiometric cells of 174 atoms, with no surface and no hydrogen of their own. A learned potential cooled each from a melt, at 10 K/ps from 1,900 to 700 K, at no pressure. r²SCAN relaxed the cells to zero pressure, though a cube keeps a shear stress of about 1 GPa, and aged them: it put a vacancy (neutral, and +2) or a proton at each O, or a hydride beside each metal atom, relaxed, undid that and relaxed again, and kept any form that was over 0.04 eV lower with no O–O or metal–metal bond. A wider search can still find lower ones. A sputtered or ALD film isn't made so, and its structure may differ.", "known_errors": "An initial-state shift can have the wrong sign beside a defect: in our first 450 or so defects, r²SCAN's hole added 0.4 to 1.0 eV at a hydroxyl, and took 0.3 to 1.0 eV from a metal with trapped electrons, 0.2 ± 0.1 from a hydride's metal and 0.1 ± 0.2 from an O beside a vacancy. Beside a charged defect that was alone, with no free carriers, the shifts would be roughly 0.2 eV higher for each positive charge and lower for each negative one, which can be 100% of them, and that isn't added. The few drawn atoms leave the zero of the shifts with a hole unsure by about 0.04 eV, or 8% of a shift of 0.5 eV. In five defects' cells, a cutoff of 600 eV or four k-points moved r²SCAN's shifts by at most 0.01 eV, or 2% of their mean size. Between gases, such shifts were within about 5% of those of PySCF with all electrons, though each metal had only two or three gases. No larger cell was tried, and no second code has repeated a film.", "lab_check": "Against hydroxyls' measured O 1s shifts in eight crystalline hydroxides and oxyhydroxides, r²SCAN's were 14% (0.16 eV) off on average, mostly too small, which passes our bar of 25%. LAK's and HSE06's were 12% off. In amorphous InGaZnO₄, ZnGa₂O₄ and ZnAl₂O₄, seven separations of O 1s from a metal's line, less the same in that metal's own oxide, were 92% (0.23 eV) off in r²SCAN, which misses that bar, though the sources themselves scatter by 0.1 to 0.3 eV. The shifts of metal–metal bonds in GaSe and InSe had the right sign and were 33% too small, but are too few for a test. No shift at a vacancy or a hydride was checked.", "series": "XPS shifts: added H atoms in amorphous In–Ga–Zn oxide (In:Ga:Zn = 2:3:1)", "cell": {"name": "cell 7, site 93", "atoms_with_no_defect": "In24 Ga36 Zn12 O102", "side_Å": 12.98, "film's_density_g/cm³": 5.81}, "charge": "−1", "hydrogen_is": "H on metal", "atoms_within_4_Å_of_the_defect_or_described_below,_by_their_numbers_in_this_cell,_xyz_in_Å": "H 174: 0.00 0.00 0.00; Zn 69: 0.82 -0.74 -1.22; Ga 29: -1.52 0.00 0.75; O 170: -1.77 1.45 -0.54; O 120: -0.83 -1.50 1.75; O 126: 0.81 1.91 1.60; O 167: 0.17 -2.53 -0.99; O 166: 2.30 0.43 -1.69; Ga 26: -0.88 3.04 -0.34; O 74: -2.01 0.94 2.32; O 73: -3.06 -1.14 0.38; O 93: 0.20 -0.55 -3.28; O 135: 2.25 -0.93 2.36; O 108: 2.65 -2.15 -0.44; Ga 36: -1.51 -3.01 1.01; Zn 70: 0.60 -1.91 2.94; Ga 46: 1.74 3.15 0.58; O 125: 0.75 3.47 -0.90; Ga 54: -0.83 2.36 2.69; O 147: -2.31 -1.81 -2.51; In 23: 2.00 1.07 3.14; Ga 38: 1.36 -3.67 -0.11; Ga 58: -1.28 -3.20 -1.93; Ga 55: 3.47 -1.57 1.08", "about_this_form": ["This form came from a search for H on metal, which usually isn't the lowest at this charge: in r²SCAN a hydroxyl beside a metal–metal bond is often lower."], "atoms": [{"line": "O 1s of atom 170", "is": "the most changed O within 4 Å", "neighbours_(and_how_many_O_each_metal_has)": "Ga at 1.84 Å (4 O), Ga at 1.95 Å (4 O), In at 2.12 Å (6 O)", "from_the_defect_Å": 2.35, "in_the_perfect_film": "Ga at 1.84 Å (4 O), Ga at 1.88 Å (4 O), In at 2.25 Å (6 O)", "moved_from_there_Å": 0.21, "initial-state_shift_in_r²SCAN_eV": -0.52, "of_which_the_change_from_the_perfect_film_eV": -0.77, "shift_with_the_hole_eV": {"r²SCAN": -0.45, "LAK": -0.47, "HSE06": -0.47}}, {"line": "Zn 2p of atom 69", "is": "the nearest metal to an H on metal", "neighbours": "O at 1.92, 1.95, 2.15 and 2.44 Å; H at 1.65 Å; nearest metal In at 3.03 Å", "from_the_defect_Å": 1.65, "in_the_perfect_film": "O at 1.96, 1.98, 2.07 and 2.12 Å; nearest metal Ga at 3.00 Å", "moved_from_there_Å": 0.91, "initial-state_shift_in_r²SCAN_eV": 0.07, "of_which_the_change_from_the_perfect_film_eV": -0.14, "shift_with_the_hole_eV": {"r²SCAN": -0.31, "LAK": -0.4, "HSE06": -0.33}}], "other_atoms_within_4_Å": {"columns": "the atom (and its neighbours), its distance from the defect in Å, its initial-state shift in r²SCAN, and the change in that from the perfect film, in eV", "rows": ["Ga 29 (4 O and 1 H, was 4 O) 1.69 -0.11 -0.37", "O 120 (Ga2Zn) 2.46 -0.75 -0.46", "O 126 (InGa2, was InGaZn) 2.62 -0.23 0.03", "O 167 (Ga2Zn) 2.72 -0.70 -0.19", "O 166 (In2Zn) 2.89 -0.40 0.03", "Ga 26 (4 O) 3.19 -0.38 -0.38", "O 74 (Ga3) 3.21 -0.11 -0.35", "O 73 (Ga2Zn, was Ga3Zn) 3.29 0.23 -0.47", "O 93 (In3Zn, was In3) 3.33 -0.16 0.57", "O 135 (In2GaZn) 3.39 0.19 0.45", "O 108 (InGa2Zn) 3.44 0.20 0.19", "Ga 36 (4 O, was 5 O) 3.51 -0.49 -0.35", "Zn 70 (4 O, was 5 O) 3.56 0.30 0.09", "Ga 46 (4 O) 3.65 -0.39 0.05", "O 125 (Ga2) 3.66 -0.66 -0.19", "Ga 54 (5 O, was 4 O) 3.67 -0.24 -0.33", "O 147 (InGaZn) 3.86 -0.57 0.09", "In 23 (5 O) 3.87 -0.24 0.06", "Ga 38 (5 O) 3.91 -0.15 -0.33", "Ga 58 (4 O) 3.95 -0.59 0.08", "Ga 55 (4 O) 3.96 0.36 0.27"]}, "initial-state_shifts_in_r²SCAN_of_the_cell's_102_O": {"mean_change_from_the_perfect_film_of_the_12_within_4_Å_eV": -0.09, "greatest_eV": {"here": 0.79, "at_the_same_sites_in_the_perfect_film": 0.7}, "number_over_+0.8_eV": {"here": 0, "at_the_same_sites_in_the_perfect_film": 0}}, "rough_addition_to_the_shifts_beside_the_defect_if_it_were_alone,_with_no_background_or_free_carriers,_as_a_point_charge_in_the_film's_calculated_static_permittivity_eV": -0.2, "mean_seconds_for_one_hole_on_16_vCPUs,_with_the_last_two_starting_from_r²SCAN's_orbitals": {"the start in PBEsol": 301, "r²SCAN": 360, "LAK": 729, "HSE06": 2968}, "run_times": ["r²SCAN ground state, with core levels and field gradients, in VASP, 2 runs (174 to 175 atoms): 598 to 748 s each on 16 vCPUs (AMD EPYC, Intel Xeon).", "single points with a core hole in r²SCAN, then LAK, then HSE06, in VASP, 2 runs (175 atoms): 3,593 to 5,126 s each on 16 vCPUs (AMD EPYC, Intel Xeon).", "LAK ground state, with core levels and field gradients, in VASP (175 atoms): 972 s on 16 vCPUs (AMD EPYC).", "HSE06 ground state, with core levels and field gradients, in VASP (175 atoms): 3,013 s on 16 vCPUs (Intel Xeon)."]}